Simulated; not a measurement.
{"formula": "Sr2YPd4Sb3", "space_group": "P-4m2", "property": "plasma frequency and Fermi velocity", "method": {"name": "r²SCAN", "program": "The DFT code and BoltzTraP2 26.3.1", "known_error": "In our tests on 28 metals, its plasma frequencies missed the measured ones by 13% in the median and were mostly too high, most of all in the magnets Fe and FeSn, at 1.7 and 2.6 times the measured."}, "notes": ["BoltzTraP2 interpolated the bands from 225 irreducible k-points. The sums over the Fermi surface are at 300 K, without spin–orbit coupling. The plasma frequency is Drude's, unscreened. All electrons are taken to have one mean free path λ, which isn't calculated. Correlations that make electrons heavier are left out."], "structure": {"cell": {"a": 4.565, "c": 11.488}, "sites": [["Sr", "2g", 0, 0.5, 0.2768], ["Y", "1a", 0, 0, 0], ["Pd", "1c", 0.5, 0.5, 0.5], ["Pd", "1d", 0, 0, 0.5], ["Pd", "2g", 0, 0.5, 0.8553], ["Sb", "1b", 0.5, 0.5, 0], ["Sb", "2g", 0, 0.5, 0.6255]], "relaxed_in": "r²SCAN", "starting_structure": "a calculated one from the Alexandria database"}, "values": {"plasma_frequency_eV": 3.05, "rms_fermi_velocity_1e5_m_per_s": 3.78, "resistivity_times_mean_free_path_1e-16_ohm_m2": 21.4, "lowest_plasma_frequency_eV": 2.5, "highest_plasma_frequency_eV": 3.29, "resistivity_times_mean_free_path_along_best_axis_1e-16_ohm_m2": 18.5, "resistivity_times_mean_free_path_along_worst_axis_1e-16_ohm_m2": 31.1}, "ground_state": {"method": "r²SCAN", "program": "dft", "energy_above_hull_meV_per_atom": 92, "magnetic_order": "none"}, "notes_on_the_results": {"notes": ["The plasma frequency is 3.29 eV in the ab plane and 2.50 along c, with a root mean square of 3.05. On their own k-mesh, these sums have 0.59 states per eV and atom at the Fermi level.", "The resistivity times λ is 18.5 × 10⁻¹⁶ Ω m² in the ab plane and 31.1 along c, with a harmonic mean of 21.4."]}, "run_times": {"this_property": ["r²SCAN single point with band energies (10 atoms, 196 k-points, bands at 40 k-points): 29 s on 4 vCPUs (Intel Xeon).", "r²SCAN single point with band energies, 4 runs (10 atoms, 196 k-points): from 10 s (bands at 93 k-points) to 1.7 min (bands at 320 k-points) on 16 vCPUs, summing to 2.6 min.", "BoltzTraP2, band interpolation and Boltzmann transport, 3 runs (10 atoms, 6 bands): from 3 s (93 irreducible k-points) to 5 s (225 irreducible k-points) on 4 vCPUs (AMD EPYC), summing to 12 s.", "Together these used 44 vCPU-minutes."]}}